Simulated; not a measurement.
{"series": "Ions by the loss of NMe2 from Hf(NMe2)2X, in the gas", "what_changes": "the ligand X", "about": "These values are gathered from the members' own records, and the series may have further members that aren't given here. A pair of members is compared in the methods that have both. The methods disagree on it if two put it in opposite orders, each by more than any stated margin, and it's otherwise too close to tell if one is within that margin. Signs are counted likewise. A percentage is null where the mean size is within the margin. Agreement between methods doesn't show that they're right.", "quantities": [{"quantity": "the threshold at 0 K of dissociative attachment, with the electron on what is lost, in eV", "methods_and_checks": ["A threshold is the least energy that an electron has to bring for the parts at rest, with no barrier or resonance calculated, and a negative one means that the step gives out energy. Single points in PySCF, in a triple-zeta basis with diffuse functions (quadruple zeta for CCSD(T)), on ωB97X-D3(BJ) structures, with a shared spin–orbit shift and, unless the value is vertical, zero-point energy. A member may never have been made. Each ion has the lowest form that any start reached. Other isomers weren't searched for, and may lie lower. Thresholds of attachment aren't checked against measurements."], "members": [{"member": "e⁻ + HfCp(NMe2)2 → HfCp(NMe2) + NMe2⁻ (X = Cp)", "note": "In ωB97M-V, HfCp(NMe2) is a mixture of spins (⟨S²⟩ is 0.33, against 0.00 for a pure singlet), and no energy is corrected for that.", "ωB97M-V": 3.41, "PBE0-D3(BJ)": 3.5, "r²SCAN-D4": 3.51, "B2GP-PLYP-D3(BJ)": 3.62}, {"member": "e⁻ + Hf(MeCp)(NMe2)2 → Hf(MeCp)(NMe2) + NMe2⁻ (X = MeCp, methylcyclopentadienyl)", "note": "The methods disagree on the spin of Hf(MeCp)(NMe2): the triplet is lower in r²SCAN-D4, by up to 0.02 eV. The relaxed Hf(MeCp)(NMe2) is taken as the singlet in every method. In ωB97M-V, Hf(MeCp)(NMe2) is a mixture of spins (⟨S²⟩ is 0.32, against 0.00 for a pure singlet), and no energy is corrected for that.", "ωB97M-V": 3.41, "PBE0-D3(BJ)": 3.5, "r²SCAN-D4": 3.5, "B2GP-PLYP-D3(BJ)": 3.62}, {"member": "e⁻ + Hf(EtCp)(NMe2)2 → Hf(EtCp)(NMe2) + NMe2⁻ (X = EtCp, ethylcyclopentadienyl)", "note": "In ωB97M-V, Hf(EtCp)(NMe2) is a mixture of spins (⟨S²⟩ is 0.30, against 0.00 for a pure singlet), and no energy is corrected for that.", "ωB97M-V": 3.44, "PBE0-D3(BJ)": 3.53, "r²SCAN-D4": 3.54, "B2GP-PLYP-D3(BJ)": 3.66}, {"member": "e⁻ + HfH(NMe2)2 → HfH(NMe2) + NMe2⁻ (X = H)", "ωB97M-V": 3.47, "PBE0-D3(BJ)": 3.61, "r²SCAN-D4": 3.65, "B2GP-PLYP-D3(BJ)": 3.62, "CCSD(T)": 3.42}, {"member": "e⁻ + HfMe(NMe2)2 → HfMe(NMe2) + NMe2⁻ (X = Me)", "ωB97M-V": 3.31, "PBE0-D3(BJ)": 3.51, "r²SCAN-D4": 3.53, "B2GP-PLYP-D3(BJ)": 3.45}, {"member": "e⁻ + HfEt(NMe2)2 → HfEt(NMe2) + NMe2⁻ (X = Et)", "ωB97M-V": 3.3, "PBE0-D3(BJ)": 3.49, "r²SCAN-D4": 3.51, "B2GP-PLYP-D3(BJ)": 3.42}, {"member": "e⁻ + HfF(NMe2)2 → HfF(NMe2) + NMe2⁻ (X = F)", "ωB97M-V": 3.25, "PBE0-D3(BJ)": 3.47, "r²SCAN-D4": 3.69, "B2GP-PLYP-D3(BJ)": 3.41}, {"member": "e⁻ + HfCl(NMe2)2 → HfCl(NMe2) + NMe2⁻ (X = Cl)", "ωB97M-V": 3.32, "PBE0-D3(BJ)": 3.56, "r²SCAN-D4": 3.55, "B2GP-PLYP-D3(BJ)": 3.47}, {"member": "e⁻ + HfBr(NMe2)2 → HfBr(NMe2) + NMe2⁻ (X = Br)", "ωB97M-V": 3.36, "PBE0-D3(BJ)": 3.52, "r²SCAN-D4": 3.57, "B2GP-PLYP-D3(BJ)": 3.49}, {"member": "e⁻ + HfI(NMe2)2 → HfI(NMe2) + NMe2⁻ (X = I)", "ωB97M-V": 3.43, "PBE0-D3(BJ)": 3.58, "r²SCAN-D4": 3.62, "B2GP-PLYP-D3(BJ)": 3.54}, {"member": "e⁻ + Hf(NH2)(NMe2)2 → Hf(NH2)(NMe2) + NMe2⁻ (X = NH2, amido)", "ωB97M-V": 3.22, "PBE0-D3(BJ)": 3.41, "r²SCAN-D4": 3.64, "B2GP-PLYP-D3(BJ)": 3.36}, {"member": "e⁻ + Hf(NMe2)3 → Hf(NMe2)2 + NMe2⁻ (X = NMe2, dimethylamido)", "ωB97M-V": 3.16, "PBE0-D3(BJ)": 3.35, "r²SCAN-D4": 3.52, "B2GP-PLYP-D3(BJ)": 3.33}, {"member": "e⁻ + Hf(NMe2)2(NEtMe) → Hf(NMe2)(NEtMe) + NMe2⁻ (X = NEtMe, ethylmethylamido)", "ωB97M-V": 3.27, "PBE0-D3(BJ)": 3.46, "r²SCAN-D4": 3.65, "B2GP-PLYP-D3(BJ)": 3.4}, {"member": "e⁻ + Hf(NMe2)2(OH) → Hf(NMe2)(OH) + NMe2⁻ (X = OH, hydroxo)", "ωB97M-V": 3.16, "PBE0-D3(BJ)": 3.37, "r²SCAN-D4": 3.6, "B2GP-PLYP-D3(BJ)": 3.31}, {"member": "e⁻ + Hf(NMe2)2(OMe) → Hf(NMe2)(OMe) + NMe2⁻ (X = OMe, methoxo)", "ωB97M-V": 3.16, "PBE0-D3(BJ)": 3.36, "r²SCAN-D4": 3.58, "B2GP-PLYP-D3(BJ)": 3.29}, {"member": "e⁻ + Hf(NMe2)2(OEt) → Hf(NMe2)(OEt) + NMe2⁻ (X = OEt, ethoxo)", "ωB97M-V": 3.16, "PBE0-D3(BJ)": 3.35, "r²SCAN-D4": 3.56, "B2GP-PLYP-D3(BJ)": 3.29}, {"member": "e⁻ + Hf(NMe2)2(OiPr) → Hf(NMe2)(OiPr) + NMe2⁻ (X = OiPr, isopropoxo)", "ωB97M-V": 3.17, "PBE0-D3(BJ)": 3.35, "r²SCAN-D4": 3.56, "B2GP-PLYP-D3(BJ)": 3.29}], "agreement": {"margin": 0.05, "all methods": {"on_each_member's_sign": {"agree": 17, "disagree": 0}, "on_each_pair's_order": {"agree": 22, "disagree": 36, "too_close_to_tell": 78}}, "PBE0-D3(BJ) against ωB97M-V": {"on_each_member's_sign": {"agree": 17, "disagree": 0}, "on_each_pair's_order": {"agree": 82, "disagree": 2, "too_close_to_tell": 52}, "mean_difference": 0.172, "mean_absolute_difference_as_percent_of_the_mean_size": 5.2, "mean_absolute_difference_in_changes_between_members_as_percent_of_their_mean_size": 38.8}, "r²SCAN-D4 against ωB97M-V": {"on_each_member's_sign": {"agree": 17, "disagree": 0}, "on_each_pair's_order": {"agree": 29, "disagree": 28, "too_close_to_tell": 79}, "mean_difference": 0.281, "mean_absolute_difference_as_percent_of_the_mean_size": 8.5, "mean_absolute_difference_in_changes_between_members_as_percent_of_their_mean_size": 114.5}, "B2GP-PLYP-D3(BJ) against ωB97M-V": {"on_each_member's_sign": {"agree": 17, "disagree": 0}, "on_each_pair's_order": {"agree": 97, "disagree": 0, "too_close_to_tell": 39}, "mean_difference": 0.151, "mean_absolute_difference_as_percent_of_the_mean_size": 4.6, "mean_absolute_difference_in_changes_between_members_as_percent_of_their_mean_size": 28.0}}}, {"quantity": "the threshold at 0 K of dissociative ionisation, in eV", "methods_and_checks": ["A threshold is the least energy that an electron has to bring for the parts at rest, with no barrier or resonance calculated, and a negative one means that the step gives out energy. Single points in PySCF, in a triple-zeta basis with diffuse functions (quadruple zeta for CCSD(T)), on ωB97X-D3(BJ) structures, with a shared spin–orbit shift and, unless the value is vertical, zero-point energy. A member may never have been made. Each ion has the lowest form that any start reached. Other isomers weren't searched for, and may lie lower. The check that follows covers only the members that are marked as within it. On 16 measured thresholds of dissociative ionisation (of halomethanes, three hydrides and three carbonyls), ωB97M-V is off by a mean of 0.25 eV (2.1%), which passes the limit of 3% that was set beforehand, as do its trends."], "members": [{"member": "e⁻ + HfCp(NMe2)2 → HfCp(NMe2)⁺ (rearranged) + NMe2 + 2 e⁻ (X = Cp)", "note": "HfCp(NMe2)⁺ has 1 new Hf–C contact at a bonding distance (2.59 Å) and 1 new Hf–H contact at a bonding distance (2.31 Å). So this value isn't comparable with an intact ion's.", "ωB97M-V": 9.41, "PBE0-D3(BJ)": 9.23, "r²SCAN-D4": 9.24, "B2GP-PLYP-D3(BJ)": 9.44}, {"member": "e⁻ + Hf(MeCp)(NMe2)2 → Hf(MeCp)(NMe2)⁺ (rearranged) + NMe2 + 2 e⁻ (X = MeCp, methylcyclopentadienyl)", "note": "Hf(MeCp)(NMe2)⁺ has 1 new Hf–C contact at a bonding distance (2.58 Å) and 1 new Hf–H contact at a bonding distance (2.30 Å). So this value isn't comparable with an intact ion's.", "ωB97M-V": 9.34, "PBE0-D3(BJ)": 9.15, "r²SCAN-D4": 9.16, "B2GP-PLYP-D3(BJ)": 9.36}, {"member": "e⁻ + Hf(EtCp)(NMe2)2 → Hf(EtCp)(NMe2)⁺ (rearranged) + NMe2 + 2 e⁻ (X = EtCp, ethylcyclopentadienyl)", "note": "Hf(EtCp)(NMe2)⁺ has 2 new Hf–C contacts at a bonding distance (2.61, 2.67 Å) and 1 new Hf–H contact at a bonding distance (2.32 Å). So this value isn't comparable with an intact ion's.", "ωB97M-V": 9.1, "PBE0-D3(BJ)": 8.92, "r²SCAN-D4": 8.87, "B2GP-PLYP-D3(BJ)": 9.14}, {"member": "e⁻ + HfH(NMe2)2 → HfH(NMe2)⁺ + NMe2 + 2 e⁻ (X = H)", "ωB97M-V": 10.27, "PBE0-D3(BJ)": 10.18, "r²SCAN-D4": 10.2, "B2GP-PLYP-D3(BJ)": 10.29, "CCSD(T)": 10.39}, {"member": "e⁻ + HfMe(NMe2)2 → HfMe(NMe2)⁺ + NMe2 + 2 e⁻ (X = Me)", "ωB97M-V": 9.97, "PBE0-D3(BJ)": 9.83, "r²SCAN-D4": 9.83, "B2GP-PLYP-D3(BJ)": 9.97}, {"member": "e⁻ + HfEt(NMe2)2 → HfEt(NMe2)⁺ (rearranged) + NMe2 + 2 e⁻ (X = Et)", "note": "HfEt(NMe2)⁺ has 1 new Hf–C contact at a bonding distance (2.55 Å) and 1 new Hf–H contact at a bonding distance (2.27 Å). So this value isn't comparable with an intact ion's.", "ωB97M-V": 9.68, "PBE0-D3(BJ)": 9.55, "r²SCAN-D4": 9.51, "B2GP-PLYP-D3(BJ)": 9.73}, {"member": "e⁻ + HfF(NMe2)2 → HfF(NMe2)⁺ + NMe2 + 2 e⁻ (X = F)", "ωB97M-V": 10.31, "PBE0-D3(BJ)": 10.2, "r²SCAN-D4": 10.18, "B2GP-PLYP-D3(BJ)": 10.32}, {"member": "e⁻ + HfCl(NMe2)2 → HfCl(NMe2)⁺ + NMe2 + 2 e⁻ (X = Cl)", "ωB97M-V": 10.43, "PBE0-D3(BJ)": 10.3, "r²SCAN-D4": 10.29, "B2GP-PLYP-D3(BJ)": 10.42}, {"member": "e⁻ + HfBr(NMe2)2 → HfBr(NMe2)⁺ + NMe2 + 2 e⁻ (X = Br)", "ωB97M-V": 10.44, "PBE0-D3(BJ)": 10.3, "r²SCAN-D4": 10.29, "B2GP-PLYP-D3(BJ)": 10.4}, {"member": "e⁻ + HfI(NMe2)2 → HfI(NMe2)⁺ + NMe2 + 2 e⁻ (X = I)", "ωB97M-V": 10.47, "PBE0-D3(BJ)": 10.3, "r²SCAN-D4": 10.3, "B2GP-PLYP-D3(BJ)": 10.37}, {"member": "e⁻ + Hf(NH2)(NMe2)2 → Hf(NH2)(NMe2)⁺ + NMe2 + 2 e⁻ (X = NH2, amido)", "ωB97M-V": 9.8, "PBE0-D3(BJ)": 9.67, "r²SCAN-D4": 9.69, "B2GP-PLYP-D3(BJ)": 9.8}, {"member": "e⁻ + Hf(NMe2)3 → Hf(NMe2)2⁺ + NMe2 + 2 e⁻ (X = NMe2, dimethylamido)", "ωB97M-V": 9.5, "PBE0-D3(BJ)": 9.36, "r²SCAN-D4": 9.36, "B2GP-PLYP-D3(BJ)": 9.51}, {"member": "e⁻ + Hf(NMe2)2(NEtMe) → Hf(NMe2)(NEtMe)⁺ (rearranged) + NMe2 + 2 e⁻ (X = NEtMe, ethylmethylamido)", "note": "Hf(NMe2)(NEtMe)⁺ has 1 new Hf–C contact at a bonding distance (2.67 Å). So this value isn't comparable with an intact ion's.", "ωB97M-V": 9.3, "PBE0-D3(BJ)": 9.16, "r²SCAN-D4": 9.12, "B2GP-PLYP-D3(BJ)": 9.32}, {"member": "e⁻ + Hf(NMe2)2(OH) → Hf(NMe2)(OH)⁺ + NMe2 + 2 e⁻ (X = OH, hydroxo)", "ωB97M-V": 9.8, "PBE0-D3(BJ)": 9.66, "r²SCAN-D4": 9.66, "B2GP-PLYP-D3(BJ)": 9.8}, {"member": "e⁻ + Hf(NMe2)2(OMe) → Hf(NMe2)(OMe)⁺ + NMe2 + 2 e⁻ (X = OMe, methoxo)", "ωB97M-V": 9.65, "PBE0-D3(BJ)": 9.49, "r²SCAN-D4": 9.47, "B2GP-PLYP-D3(BJ)": 9.6}, {"member": "e⁻ + Hf(NMe2)2(OEt) → Hf(NMe2)(OEt)⁺ + NMe2 + 2 e⁻ (X = OEt, ethoxo)", "ωB97M-V": 9.6, "PBE0-D3(BJ)": 9.44, "r²SCAN-D4": 9.42, "B2GP-PLYP-D3(BJ)": 9.55}, {"member": "e⁻ + Hf(NMe2)2(OiPr) → Hf(NMe2)(OiPr)⁺ + NMe2 + 2 e⁻ (X = OiPr, isopropoxo)", "ωB97M-V": 9.56, "PBE0-D3(BJ)": 9.39, "r²SCAN-D4": 9.37, "B2GP-PLYP-D3(BJ)": 9.5}], "agreement": {"margin": 0.05, "all methods": {"on_each_member's_sign": {"agree": 17, "disagree": 0}, "on_each_pair's_order": {"agree": 124, "disagree": 0, "too_close_to_tell": 12}}, "PBE0-D3(BJ) against ωB97M-V": {"on_each_member's_sign": {"agree": 17, "disagree": 0}, "on_each_pair's_order": {"agree": 126, "disagree": 0, "too_close_to_tell": 10}, "mean_difference": -0.147, "mean_absolute_difference_as_percent_of_the_mean_size": 1.5, "mean_absolute_difference_in_changes_between_members_as_percent_of_their_mean_size": 5.9}, "r²SCAN-D4 against ωB97M-V": {"on_each_member's_sign": {"agree": 17, "disagree": 0}, "on_each_pair's_order": {"agree": 126, "disagree": 0, "too_close_to_tell": 10}, "mean_difference": -0.157, "mean_absolute_difference_as_percent_of_the_mean_size": 1.6, "mean_absolute_difference_in_changes_between_members_as_percent_of_their_mean_size": 7.7}, "B2GP-PLYP-D3(BJ) against ωB97M-V": {"on_each_member's_sign": {"agree": 17, "disagree": 0}, "on_each_pair's_order": {"agree": 124, "disagree": 0, "too_close_to_tell": 12}, "mean_difference": -0.00647, "mean_absolute_difference_as_percent_of_the_mean_size": 0.3, "mean_absolute_difference_in_changes_between_members_as_percent_of_their_mean_size": 8.9}}}, {"quantity": "the threshold at 0 K of dissociative attachment, with the electron on what remains, in eV", "methods_and_checks": ["A threshold is the least energy that an electron has to bring for the parts at rest, with no barrier or resonance calculated, and a negative one means that the step gives out energy. Single points in PySCF, in a triple-zeta basis with diffuse functions (quadruple zeta for CCSD(T)), on ωB97X-D3(BJ) structures, with a shared spin–orbit shift and, unless the value is vertical, zero-point energy. A member may never have been made. Each ion has the lowest form that any start reached. Other isomers weren't searched for, and may lie lower. Thresholds of attachment aren't checked against measurements."], "members": [{"member": "e⁻ + HfCp(NMe2)2 → HfCp(NMe2)⁻ + NMe2 (X = Cp)", "note": "In the reference determinant of B2GP-PLYP-D3(BJ), HfCp(NMe2)⁻ is a mixture of spins (⟨S²⟩ is 0.97, against 0.75 for a pure doublet), which makes B2GP-PLYP-D3(BJ) less sure.", "ωB97M-V": 3.6, "PBE0-D3(BJ)": 3.57, "r²SCAN-D4": 3.52, "B2GP-PLYP-D3(BJ)": 3.75}, {"member": "e⁻ + Hf(MeCp)(NMe2)2 → Hf(MeCp)(NMe2)⁻ + NMe2 (X = MeCp, methylcyclopentadienyl)", "note": "In the reference determinant of B2GP-PLYP-D3(BJ), Hf(MeCp)(NMe2)⁻ is a mixture of spins (⟨S²⟩ is 0.96, against 0.75 for a pure doublet), which makes B2GP-PLYP-D3(BJ) less sure.", "ωB97M-V": 3.62, "PBE0-D3(BJ)": 3.57, "r²SCAN-D4": 3.54, "B2GP-PLYP-D3(BJ)": 3.75}, {"member": "e⁻ + Hf(EtCp)(NMe2)2 → Hf(EtCp)(NMe2)⁻ + NMe2 (X = EtCp, ethylcyclopentadienyl)", "note": "In the reference determinant of B2GP-PLYP-D3(BJ), Hf(EtCp)(NMe2)⁻ is a mixture of spins (⟨S²⟩ is 0.93, against 0.75 for a pure doublet), which makes B2GP-PLYP-D3(BJ) less sure.", "ωB97M-V": 3.67, "PBE0-D3(BJ)": 3.62, "r²SCAN-D4": 3.58, "B2GP-PLYP-D3(BJ)": 3.79}, {"member": "e⁻ + HfH(NMe2)2 → HfH(NMe2)⁻ + NMe2 (X = H)", "note": "In the reference determinant of B2GP-PLYP-D3(BJ), HfH(NMe2)⁻ is a mixture of spins (⟨S²⟩ is 1.03, against 0.75 for a pure doublet), which makes B2GP-PLYP-D3(BJ) less sure.", "ωB97M-V": 3.79, "PBE0-D3(BJ)": 3.77, "r²SCAN-D4": 3.77, "B2GP-PLYP-D3(BJ)": 4.01, "CCSD(T)": 3.77}, {"member": "e⁻ + HfMe(NMe2)2 → HfMe(NMe2)⁻ + NMe2 (X = Me)", "ωB97M-V": 3.68, "PBE0-D3(BJ)": 3.64, "r²SCAN-D4": 3.65, "B2GP-PLYP-D3(BJ)": 3.8}, {"member": "e⁻ + HfEt(NMe2)2 → HfEt(NMe2)⁻ + NMe2 (X = Et)", "ωB97M-V": 3.65, "PBE0-D3(BJ)": 3.61, "r²SCAN-D4": 3.61, "B2GP-PLYP-D3(BJ)": 3.77}, {"member": "e⁻ + HfF(NMe2)2 → HfF(NMe2)⁻ + NMe2 (X = F)", "ωB97M-V": 3.41, "PBE0-D3(BJ)": 3.42, "r²SCAN-D4": 3.46, "B2GP-PLYP-D3(BJ)": 3.55}, {"member": "e⁻ + HfCl(NMe2)2 → HfCl(NMe2)⁻ + NMe2 (X = Cl)", "ωB97M-V": 3.24, "PBE0-D3(BJ)": 3.3, "r²SCAN-D4": 3.36, "B2GP-PLYP-D3(BJ)": 3.38}, {"member": "e⁻ + HfBr(NMe2)2 → HfBr(NMe2)⁻ + NMe2 (X = Br)", "ωB97M-V": 3.18, "PBE0-D3(BJ)": 3.25, "r²SCAN-D4": 3.31, "B2GP-PLYP-D3(BJ)": 3.31}, {"member": "e⁻ + HfI(NMe2)2 → HfI(NMe2)⁻ + NMe2 (X = I)", "ωB97M-V": 3.13, "PBE0-D3(BJ)": 3.21, "r²SCAN-D4": 3.26, "B2GP-PLYP-D3(BJ)": 3.26}, {"member": "e⁻ + Hf(NH2)(NMe2)2 → Hf(NH2)(NMe2)⁻ + NMe2 (X = NH2, amido)", "ωB97M-V": 3.68, "PBE0-D3(BJ)": 3.64, "r²SCAN-D4": 3.66, "B2GP-PLYP-D3(BJ)": 3.8}, {"member": "e⁻ + Hf(NMe2)3 → Hf(NMe2)2⁻ + NMe2 (X = NMe2, dimethylamido)", "ωB97M-V": 3.72, "PBE0-D3(BJ)": 3.66, "r²SCAN-D4": 3.67, "B2GP-PLYP-D3(BJ)": 3.85}, {"member": "e⁻ + Hf(NMe2)2(NEtMe) → Hf(NMe2)(NEtMe)⁻ + NMe2 (X = NEtMe, ethylmethylamido)", "ωB97M-V": 3.73, "PBE0-D3(BJ)": 3.7, "r²SCAN-D4": 3.7, "B2GP-PLYP-D3(BJ)": 3.88}, {"member": "e⁻ + Hf(NMe2)2(OH) → Hf(NMe2)(OH)⁻ + NMe2 (X = OH, hydroxo)", "ωB97M-V": 3.58, "PBE0-D3(BJ)": 3.53, "r²SCAN-D4": 3.56, "B2GP-PLYP-D3(BJ)": 3.71}, {"member": "e⁻ + Hf(NMe2)2(OMe) → Hf(NMe2)(OMe)⁻ + NMe2 (X = OMe, methoxo)", "ωB97M-V": 3.6, "PBE0-D3(BJ)": 3.57, "r²SCAN-D4": 3.6, "B2GP-PLYP-D3(BJ)": 3.73}, {"member": "e⁻ + Hf(NMe2)2(OEt) → Hf(NMe2)(OEt)⁻ + NMe2 (X = OEt, ethoxo)", "ωB97M-V": 3.61, "PBE0-D3(BJ)": 3.57, "r²SCAN-D4": 3.6, "B2GP-PLYP-D3(BJ)": 3.74}, {"member": "e⁻ + Hf(NMe2)2(OiPr) → Hf(NMe2)(OiPr)⁻ + NMe2 (X = OiPr, isopropoxo)", "ωB97M-V": 3.61, "PBE0-D3(BJ)": 3.57, "r²SCAN-D4": 3.59, "B2GP-PLYP-D3(BJ)": 3.73}], "agreement": {"margin": 0.05, "all methods": {"on_each_member's_sign": {"agree": 17, "disagree": 0}, "on_each_pair's_order": {"agree": 88, "disagree": 0, "too_close_to_tell": 48}}, "PBE0-D3(BJ) against ωB97M-V": {"on_each_member's_sign": {"agree": 17, "disagree": 0}, "on_each_pair's_order": {"agree": 96, "disagree": 0, "too_close_to_tell": 40}, "mean_difference": -0.0176, "mean_absolute_difference_as_percent_of_the_mean_size": 1.2, "mean_absolute_difference_in_changes_between_members_as_percent_of_their_mean_size": 21.7}, "r²SCAN-D4 against ωB97M-V": {"on_each_member's_sign": {"agree": 17, "disagree": 0}, "on_each_pair's_order": {"agree": 94, "disagree": 0, "too_close_to_tell": 42}, "mean_difference": -0.00353, "mean_absolute_difference_as_percent_of_the_mean_size": 1.5, "mean_absolute_difference_in_changes_between_members_as_percent_of_their_mean_size": 36.7}, "B2GP-PLYP-D3(BJ) against ωB97M-V": {"on_each_member's_sign": {"agree": 17, "disagree": 0}, "on_each_pair's_order": {"agree": 96, "disagree": 0, "too_close_to_tell": 40}, "mean_difference": 0.136, "mean_absolute_difference_as_percent_of_the_mean_size": 3.8, "mean_absolute_difference_in_changes_between_members_as_percent_of_their_mean_size": 9.7}}}]}